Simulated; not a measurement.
{"formula": "NaCuAlF6", "space_group": "C2/c", "property": "Bader charges", "method": {"name": "r²SCAN+U (U = 3 eV on Cu), with Bader's analysis of the density", "program": "our DFT code", "known_error": "In our tests on over 100 crystals, our DFT code's and VASP's mean charges of an element differed by 0.01 e in the median, and by about 0.3 e at most, in perchlorates, where our DFT code's match a calculation with all the electrons."}, "notes": ["A Bader charge is not an oxidation state: in a salt it's usually smaller, and in an alloy it also counts how the atoms share the space.", "Our own script averages the atoms' charges, and gives any maximum of the density on a bond between two like atoms of a non-metal or metalloid to those atoms.", "The remaining notes are on the crystal's structure and ground state.", "In our tests on five chlorides and bromides, the gap in r²SCAN with a U was up to 1.5 eV too narrow. We have tested no fluoride, whose gap may be several eV too narrow.", "r²SCAN+U can choose the wrong magnetic order, or give one to a crystal that really has none.", "With a U, an order of the d orbitals can distort a crystal far more than it really does."], "caution": "The crystal's structure or ground state is in some doubt; see the notes after the results.", "structure": {"cell": {"a": 5.007, "b": 8.962, "c": 9.587, "beta": 90.88}, "sites": [["Na", "4a", 0, 0, 0], ["Cu", "4e", 0, 0.3311, 0.25], ["Al", "4e", 0, 0.6634, 0.25], ["F", "8f", 0.1428, 0.4807, 0.6449], ["F", "8f", 0.1706, 0.1888, 0.649], ["F", "8f", 0.2103, 0.1746, 0.1378]], "relaxed_in": "r²SCAN+U (U = 3 eV on Cu)", "starting_structure": "a calculated one from the Alexandria database"}, "values": {"mean_charges_e": {"Na": 0.92, "Cu": 1.46, "Al": 2.63, "F": -0.83}, "mean_basin_volumes_Å3": {"Na": 8.3, "Cu": 9.0, "Al": 3.0, "F": 14.5}}, "ground_state": {"method": "r²SCAN+U", "program": "our DFT code", "energy_above_hull_meV_per_atom": 17, "magnetic_order": "ferromagnetic", "kind_of_order_is_decided_in_this_method": false}, "notes_on_the_results": {"notes": ["The remaining notes are on the crystal's structure and ground state.", "The crystal's relaxation began in space group P-31c with 18 atoms in the primitive cell, and didn't keep that symmetry.", "The magnetic order is undecided, since the lowest states are too close to rank with confidence."]}, "run_times": {"this_property": ["Our DFT code, r²SCAN+U single point with Bader charges (18 atoms, 180 k-points, spin-polarised): 63 s on 16 vCPUs (Intel Xeon)."]}}